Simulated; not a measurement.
{"formula": "EuYb2SbBr3", "space_group": "P4/mmm", "property": "relaxed structure and formation energy", "method": {"name": "r²SCAN+rVV10", "program": "our DFT code", "known_error": "On compounds with a large volume per atom in our tests, it missed measured formation enthalpies by 0.06 eV per atom and volumes by 1.7% on average. Its competing phases and elements may have used any of our builds. Put on one zero, their energies agreed within 0.13 meV per atom in nine of ten, but about one magnetic run in fifty ended in another state."}, "notes": ["A learned potential took the relaxation's first steps, and DFT finished it. No distortion of lower symmetry was looked for, except any that an order of spins or orbitals brings, so the crystal may be unstable against one.", "The hull is built from a list of measured and predicted phases of these elements, in the same method. Most of those were relaxed by a learned potential and then loosely by DFT, which in a few left the potential's cell as it was.", "A label such as Br1 counts that element's sites, in the structure's order.", "Our list of phases has no other structure of this formula, so none was compared.", "r²SCAN can make the volume of a compound of divalent Eu 5% too small. r²SCAN binds trivalent Yb too weakly, by about 0.6 eV for each Yb atom beyond its usual error, and divalent YbCl₂ by 0.4, in our tests against measurement."], "caution": "Some of these results are doubtful; see the notes after them.", "values": {"formation_energy_eV_per_atom": -1.847, "energy_above_hull_meV_per_atom": 57, "cohesive_energy_eV_per_atom": 3.86, "band_gap_eV": 0.0, "states_at_fermi_level_per_eV_per_atom": 0.09, "unenhanced_sommerfeld_coefficient_mJ_per_K2_per_mol_of_atoms": 0.22, "density_g_per_cm3": 6.34, "volume_Å3_per_atom": 32.18, "magnetic_order": "ferromagnetic", "kind_of_order_is_decided_in_this_method": false, "net_moment_μB_per_formula_unit": 7.0, "formation_energy_with_spin_orbit_eV_per_atom": -1.818, "band_gap_with_spin_orbit_eV": 0.0, "states_at_fermi_level_with_spin_orbit_per_eV_per_atom": null, "dimensions_of_bonding": 3, "is_polar": false, "nearest_neighbours_Å": {"Eu–Br": 3.02, "Yb–Br": 3.02, "Yb–Sb": 3.02}, "neighbours": {"Eu": "4 Br at 3.02 Å and 2 Sb at 3.08 Å", "Yb": "2 Sb at 3.02 Å and 4 Br (2 at 3.02 and 2 at 3.08 Å)", "Sb": "4 Yb at 3.02 Å and 2 Eu at 3.08 Å", "Br1": "4 Yb at 3.02 Å", "Br2": "2 Eu at 3.02 Å and 2 Yb at 3.08 Å"}, "lowest_mixture_of_other_formulas": [{"formula": "EuBr2", "space_group": "P4/n", "share_of_atoms": 0.429, "formation_energy_eV_per_atom": -2.329, "structure_is_from": "the Materials Project"}, {"formula": "Yb5Sb3Br", "space_group": "P6_3/mcm", "share_of_atoms": 0.429, "formation_energy_eV_per_atom": -1.385, "structure_is_by_analogy": true}, {"formula": "YbBr2", "space_group": "P-3m1", "share_of_atoms": 0.143, "formation_energy_eV_per_atom": -2.183, "structure_is_by_analogy": true}], "energy_above_that_mixture_meV_per_atom": 57}, "structure": {"cell": {"a": 6.049, "c": 6.157}, "sites": [["Eu", "1a", 0, 0, 0], ["Yb", "2e", 0, 0.5, 0.5], ["Sb", "1b", 0, 0, 0.5], ["Br", "1d", 0.5, 0.5, 0.5], ["Br", "2f", 0, 0.5, 0]], "relaxed_in": "r²SCAN+rVV10", "before_relaxation": {"source": "a calculated one from the Open Quantum Materials Database", "space_group": "P4/mmm", "cell": {"a": 6.101, "c": 6.209}, "sites": [["Eu", "1a", 0, 0, 0], ["Yb", "2e", 0, 0.5, 0.5], ["Sb", "1b", 0, 0, 0.5], ["Br", "1d", 0.5, 0.5, 0.5], ["Br", "2f", 0, 0.5, 0]]}}, "notes_on_the_results": {"notes": ["The values with spin–orbit coupling rest on a further run, with no atom moved and the spins started along c. All the others leave it out. In our tests on six compounds, our DFT code and VASP differed by 0.01 eV per atom on average in the coupling's effect on the formation energy. The states vary steeply with energy near the Fermi level, so their average can be far from the density at that level itself.", "The states at the Fermi level are averaged over about 0.1 eV. Its bands overlap so little that this average may be what gives it most of them, so they and the Sommerfeld coefficient are only rough.", "Through its 4 Br, Eu shares corners with 4 Eu (Eu–Br–Eu 180°) and 8 Yb. Through its 4 Br, Yb shares corners with 4 Eu and 8 Yb (Yb–Br–Yb 90 to 180°). That count leaves out Sb.", "The formation energy is relative to distorted bcc Eu (antiferromagnetic in r²SCAN+rVV10), fcc Yb, rhombohedral Sb and solid Br₂.", "The magnetic order is undecided, since the lowest states are too close to rank with confidence.", "It has no gap, as the valence and conduction bands overlap, by at least 0.10 eV. r²SCAN puts europium's and ytterbium's filled 4f states too high, which often closes a gap, and then makes its magnetic order unreliable. In that functional the crystal's electrons nearly fill whole bands, so the real one may well be a semiconductor.", "With spin–orbit coupling it has no gap, as the valence and conduction bands, of both spins together, overlap by at least 0.03 eV. Without it there is none, as they overlap by at least 0.10 eV. The two overlaps come from different k-points, so a change in them needn't all be the coupling's.", "r²SCAN+rVV10 can choose the wrong magnetic order in a metal."]}, "run_times": {"relaxation_and_ground_state": ["The learned potential PET-OMat, first guess at the structure, which DFT may not use (7 atoms): 6 s on 4 vCPUs (AMD EPYC).", "Our DFT code, r²SCAN+rVV10 single point, 7 runs (7 atoms, spin-polarised): from 21 s (48 k-points) to 35 s (256 k-points, light settings) on 4 vCPUs (Intel Xeon), summing to 3.3 min.", "Our DFT code, r²SCAN+rVV10 single point, 7 runs (spin-polarised): from 11 s (14 atoms, 100 k-points, light settings) to 28 s (14 atoms, 196 k-points) on 16 vCPUs (Intel Xeon), summing to 2.3 min.", "Our DFT code, r²SCAN+rVV10 relaxation (7 atoms, 192 k-points, spin-polarised, 5 steps): 14 s on 16 vCPUs (Intel Xeon).", "Our DFT code, r²SCAN+rVV10 single point with band energies, 4 runs (7 atoms, 392 k-points, spin-polarised): from 8 s (bands at 11 k-points) to 43 s (bands at 334 k-points) on 16 vCPUs, summing to 89 s.", "Our DFT code, r²SCAN+rVV10 single point with density of states (7 atoms, 5×5×5 k-mesh, 10×10×10 k-mesh for the density of states, spin-polarised): 12 s on 16 vCPUs (Intel Xeon).", "Our DFT code, r²SCAN+rVV10+SOC single point with density of states (7 atoms, 5×5×5 k-mesh, 10×10×10 k-mesh for the density of states): 38 s on 16 vCPUs (Intel Xeon).", "Our DFT code, r²SCAN+rVV10+SOC single point with band energies (7 atoms, 5×5×5 k-mesh, bands at 13 k-points): 27 s on 16 vCPUs (Intel Xeon).", "Together these used 98 vCPU-minutes."]}}